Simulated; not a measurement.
{"formula": "Y6IrTe2", "space_group": "P-62m", "property": "magnetic moments under pressure", "method": {"name": "r²SCAN+rVV10, from cells of slightly less and more volume with the shape and atoms relaxed, at 0 K", "program": "dft", "known_error": "In our tests of r²SCAN on three strongly magnetic metals, the net moment's fall with pressure was within 12% of the measured one in two of them, but three times too small in YFe₂, and in 29 crystals whose d ln m/d ln V was 1 or more, another meta-GGA found no magnetic order in half, and typically differed by a factor of two in the rest."}, "notes": ["The values leave out spin–orbit coupling."], "caution": "Some of these results are doubtful; see the notes after them.", "structure": {"cell": {"a": 8.301, "c": 4.023}, "sites": [["Y", "3f", 0.3958, 0, 0], ["Y", "3g", 0.7594, 0, 0.5], ["Ir", "1a", 0, 0, 0], ["Te", "2d", "1/3", "2/3", 0.5]], "relaxed_in": "r²SCAN+rVV10", "starting_structure": "a calculated one from the Alexandria database"}, "values": {"log_moment_slope_with_log_volume": 2.0, "hydrostatic_bulk_modulus_GPa": 66.9}, "ground_state": {"method": "r²SCAN+rVV10", "program": "dft", "energy_above_hull_meV_per_atom": 22, "magnetic_order": "ferromagnetic", "kind_of_order_is_decided_in_this_method": false}, "notes_on_the_results": {"notes": ["With 2% less and more volume (steps of 0.02 in ln V), and the shape and atoms relaxed, in the same magnetic order, the pressure changes by +1.39 and −1.28 GPa, which is a bulk modulus of 66.9 GPa. Each 1% of volume changes a by 0.32% and c by 0.36%.", "The integral of the spin density's size, which is 0.09 μB per atom, changes by −4.35% when squeezed and by +3.63% when stretched, so d ln m/d ln V is 2.00. The net moment changes by −0.029 and +0.023 μB per formula unit.", "Its elastic constants didn't settle whether the structure is mechanically stable, and these results are for it with its symmetry kept.", "The remaining notes are on the crystal's structure and ground state.", "Another structure of this formula, one built by analogy with a form of Y₆RhTe₂, in space group Pnma, lies 19 meV per atom below the crystal.", "The magnetic order is undecided, since the lowest states are too close to rank with confidence. DFT often gives a metal weak moments that the real one lacks, so this one's may not be real."]}, "run_times": {"this_property": ["r²SCAN+rVV10 relaxation in a fixed cell, 5 runs (9 atoms, 432 k-points, spin-polarised): from 34 s (1 step) to 61 s (3 steps) on 16 vCPUs (AMD EPYC), summing to 4.1 min."]}}